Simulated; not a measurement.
{"fragment": "H", "formula": "H", "covered_by": "Si*, 15 in the cell, or 9.8 a nm²", "face": "NbSi₂(10-12)", "about": "Part of a network of reactions for the thermal atomic layer deposition of NbSi2 on itself. The slab was cut from the crystal at rev-vdW-DF2's lattice (a = 4.810, c = 6.607 Å), and is 7.6 Å thick, with its lowest 52% of atoms held and Si outermost. In rev-vdW-DF2 it had the lowest surface energy, by only 1 to 3%, of 24 endings of 6 low-index faces that aren't polar, each in its smallest cell, at chemical potentials midway between those of the film's equilibria with its two neighbouring solids. In rev-vdW-DF2's tests of this slab with Cl, CO and an adatom, a finer k-mesh than the energies' moved an energy of adsorption by up to 0.006 eV (0.5%), a wider cell (where the site was the same) by 0.01 eV (1.0%), and more held layers by 0.03 eV (2.5%), where the percentages are of those energies' mean size.", "method": "Plane-wave PAW DFT in our DFT code. rev-vdW-DF2 made the structures and vibrations, from starts that learned potentials proposed, and r²SCAN+rVV10, optB88-vdW and RPBE are single points on those structures. optB88-vdW is close kin to rev-vdW-DF2, so their agreement shows little. RPBE has no dispersion, so it binds large fragments too weakly, to the slab and to each other. A star marks what is adsorbed. Energies are electronic, with no zero-point energy unless they say so. PET-MAD ran with D3 dispersion. The slab is Nb27Si60, with its lowest 45 atoms held, in a cell of 1.53 nm² by 25 Å, with a dipole correction. Its k-mesh is 2×2 shifted for structures and 3×3 shifted for energies, which are extrapolated from a Gaussian smearing of 0.2 eV. Each energy had a search for lower electronic states. rev-vdW-DF2's also tested for a magnet, and the other methods have spin only where it found one. In a bond or a structure the slab's atoms are marked (s) and the layer's (l), and z is from the slab's highest atom under the layer alone. Atoms count as bonded within 1.22 times the sum of their covalent radii plus 0.1 Å, and hollows of different stacking aren't told apart. Wavenumbers are with the slab held still, so by the reduced mass the stretch of a bond to one of its atoms is too low, by up to about half where that atom is much the lighter. The layer is held still too, so the stretch of a heavy atom's bond to one of its light atoms can be several times too low. The layer serves as the surface. Its atoms stay near their places in the lowest arrangement found in which all touch the slab, and none of the slab's moves by over about 1.8 Å. Each energy is taken against that layer alone. Whatever the equation names is added to the whole layer. Whether such a layer would form, or last at a process's temperature, isn't tested here.", "the_layer_alone_in_rev-vdW-DF2": {"copies_by_their_bonds": {"Si to 1 Nb and 1 Si": 6, "Si to 1 Nb and 2 Si": 4, "Si to 2 Nb and 3 Si": 2, "Si to 2 Nb and 1 Si": 1, "Si to 2 Nb and 2 Si": 1, "Si to 1 Nb and 3 Si": 1}, "contacts_of_bonding_length_between_copies": {"Si–Si": 16}, "it_rebuilds_the_face": "It moves atoms of the slab by up to about 0.8 Å."}, "known_errors": ["Against 9 binding energies of H, O and small molecules on Ru, Rh and Ir, derived from measurements, the mean absolute error was 0.33 eV (29% of the mean size) in rev-vdW-DF2, 0.49 (43%) in r²SCAN+rVV10, 0.33 (29%) in optB88-vdW and 0.29 (25%) in RPBE. In rev-vdW-DF2, all of them were too strong. RPBE's error is mostly that of NH₃ and two alkanes, which it binds too weakly or not at all. In rev-vdW-DF2, 7 differences between them of over 0.2 eV (0.61 on average) were 25% off, and 100% had the right sign. So rev-vdW-DF2 missed our pass mark (0.2 eV and 25%, with differences under 50% off and 85% right in sign). Trends between faces are barely tested. No measured case had a halogen, a precursor or a large ligand, or was on Mo or a compound.", "That check is of clean faces. Among spectators only two values were checked, water's binding among O on Ru and CO's barrier to burning among O on Rh (with 0.44 of a layer, against the measured 0.5), and the mean absolute error was 0.18 eV (20% of the mean size) in rev-vdW-DF2, 0.33 (37%) in r²SCAN+rVV10, 0.18 (21%) in optB88-vdW and 0.27 (30%) in RPBE. These are too few for a pass.", "A lower arrangement may exist. A fragment that is no step's reactant has seldom had such a start.", "Of 161 random states and tops on covered faces, a search twice as long from another seed found one lower by over 0.1 eV for 29 (18%), by 1.12 eV at most, and only a higher one for 25. It found one for 1 of the 2 that had none.", "In 14 random cases with no spin in the narrower cells, VASP's r²SCAN+rVV10 gave the saddles' heights over their two ends within 0.008 eV of this program's on average (1.0% of their mean size), and 0.04 eV at worst."], "search": "The learned potential PET-MAD relaxed 32 starts. Another learned potential relaxed the lowest again, with more starts. DFT relaxed 4 of the proposed structures.", "reaction": "0.5 H2(g) → H*", "its_energy_eV": {"covered": {"rev-vdW-DF2": -0.46, "r²SCAN+rVV10": -0.62, "optB88-vdW": -0.48, "RPBE": -0.37, "range": "0.25 eV, 52% of their mean size (0.16 eV without RPBE)", "signs": "agree"}, "clean": {"rev-vdW-DF2": -0.45, "r²SCAN+rVV10": -0.54, "optB88-vdW": -0.42, "RPBE": -0.32}}, "rise_from_the_clean_face_eV": {"rev-vdW-DF2": -0.01, "r²SCAN+rVV10": -0.08, "optB88-vdW": -0.06, "RPBE": -0.05, "range": "0.07 eV, of values near zero (0.07 eV without RPBE)", "signs": "too near zero to tell"}, "in_rev-vdW-DF2": {"bonded": "H to 1 Si", "bonded_on_the_clean_face": "H to 1 Nb and 1 Si", "bonds_to_the_slab_Å": {"H1–Si(l)": [1.5]}, "bader_charge_e": -0.62, "work_function_eV": {"the_layer_alone": 4.77, "with_it": 4.74}, "wavenumbers_cm-1": "493 603 2035", "structure_Å": "H1 0.00 0.00 1.81; Si(l) 0.55 0.30 0.44"}, "run_times": ["a search for a fragment's layers with the learned potential PET-MAD (120 atoms): 4,608 s on 16 vCPUs (AMD EPYC).", "anneals by molecular dynamics, and relaxations with a learned potential, and not DFT (102 atoms): 87 s on one shared H100.", "relaxations with a learned potential, and not DFT, 2 runs (102 to 103 atoms): 1 to 6 s each on one shared H100.", "rev-vdW-DF2 relaxation of a slab in our DFT code, 9 runs (102 to 103 atoms): 68 to 405 s each on 16 vCPUs (AMD EPYC, Intel Xeon).", "rev-vdW-DF2 single point on a slab in our DFT code, with a search for lower electronic states, 3 runs (102 to 103 atoms): 35 to 473 s each on 16 vCPUs (AMD EPYC, Intel Xeon).", "a search for a fragment's poses with the learned potential PET-MAD (103 atoms): 90 s on 16 vCPUs (AMD EPYC).", "r²SCAN+rVV10 single point on a slab in our DFT code, with a search for lower electronic states, 2 runs (102 to 103 atoms): 137 to 172 s each on 16 vCPUs (AMD EPYC).", "optB88-vdW single point on a slab in our DFT code, with a search for lower electronic states, 2 runs (102 to 103 atoms): 40 to 69 s each on 16 vCPUs (AMD EPYC).", "RPBE single point on a slab in our DFT code, with a search for lower electronic states, 2 runs (102 to 103 atoms): 26 to 84 s each on 16 vCPUs (AMD EPYC, Intel Xeon).", "rev-vdW-DF2 force constants of an adsorbate by finite differences in our DFT code (103 atoms): 191 s on 16 vCPUs (Intel Xeon)."]}